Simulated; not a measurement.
{"formula": "ZrTa3C4", "space_group": "I4/mmm", "property": "plasma frequency and Fermi velocity", "method": {"name": "r²SCAN", "program": "The DFT code and BoltzTraP2 26.3.1", "known_error": "In our tests on 28 metals, its plasma frequencies missed the measured ones by 13% in the median and were mostly too high, most of all in the magnets Fe and FeSn, at 1.7 and 2.6 times the measured."}, "notes": ["BoltzTraP2 interpolated the bands from 1352 irreducible k-points. The sums over the Fermi surface are at 300 K, without spin–orbit coupling. The plasma frequency is Drude's, unscreened. All electrons are taken to have one mean free path λ, which isn't calculated. Correlations that make electrons heavier are left out."], "structure": {"cell": {"a": 4.518, "c": 9.025}, "sites": [["Zr", "2a", 0, 0, 0], ["Ta", "2b", 0, 0, 0.5], ["Ta", "4d", 0, 0.5, 0.25], ["C", "4c", 0, 0.5, 0], ["C", "4e", 0, 0, 0.2532]], "relaxed_in": "r²SCAN", "starting_structure": "a calculated one, made by putting other elements into a structure from the Materials Project or the Crystallography Open Database and relaxing it with the learned potential PET-OMat"}, "values": {"plasma_frequency_eV": 6.96, "rms_fermi_velocity_1e5_m_per_s": 8.55, "resistivity_times_mean_free_path_1e-16_ohm_m2": 8.9, "lowest_plasma_frequency_eV": 6.15, "highest_plasma_frequency_eV": 7.33, "resistivity_times_mean_free_path_along_best_axis_1e-16_ohm_m2": 8.21, "resistivity_times_mean_free_path_along_worst_axis_1e-16_ohm_m2": 10.7}, "ground_state": {"method": "r²SCAN", "program": "dft", "energy_above_hull_meV_per_atom": 17, "magnetic_order": "none"}, "notes_on_the_results": {"notes": ["The plasma frequency is 7.33 eV in the ab plane and 6.15 along c, with a root mean square of 6.96. On their own k-mesh, these sums have 0.29 states per eV and atom at the Fermi level.", "The resistivity times λ is 8.21 × 10⁻¹⁶ Ω m² in the ab plane and 10.7 along c, with a harmonic mean of 8.90."]}, "run_times": {"this_property": ["r²SCAN single point with band energies, 6 runs (8 atoms, 432 k-points): from 13 s (bands at 210 k-points) to 18 s (bands at 320 k-points) on 4 vCPUs, summing to 87 s.", "r²SCAN single point with band energies (8 atoms, 432 k-points, bands at 1,352 k-points): 3 s on one H100 GPU.", "BoltzTraP2, band interpolation and Boltzmann transport, 4 runs (8 atoms, 5 bands): from 13 s (84 irreducible k-points) to 26 s (1,352 irreducible k-points) on 4 vCPUs (AMD EPYC), summing to 67 s.", "Together these used 10 vCPU-minutes and 3 s of an H100."]}}